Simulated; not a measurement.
{"formula": "K2SiO3", "space_group": "P2_1/c", "property": "band gap", "method": {"name": "HSE06, without phonons or spin–orbit coupling, but for the values that name the coupling", "program": "dft", "known_error": "In our tests on crystals other than halides to which it gave 4 to 6 eV, HSE06 missed 14 measured band gaps by 0.4 eV on average, nearly always too narrow, and 28 edges of absorption by as much, either way."}, "notes": ["Coordinates of k are in the reciprocal axes of the conventional cell."], "caution": "The crystal's structure or ground state is in some doubt; see the notes after the results.", "values": {"band_gap_eV": 5.55, "gap_type": "direct", "valence_top_at": "Γ", "conduction_bottom_at": "Γ", "least_direct_gap_eV": 5.55, "band_gap_with_spin_orbit_eV": 5.55}, "structure": {"cell": {"a": 6.264, "b": 12.772, "c": 15.737, "beta": 107.32}, "sites": [["K", "4e", 0.022, 0.1144, 0.4186], ["K", "4e", 0.1102, 0.1177, 0.8604], ["K", "4e", 0.1147, 0.6978, 0.3007], ["K", "4e", 0.2723, 0.5846, 0.5284], ["K", "4e", 0.3442, 0.5048, 0.7795], ["K", "4e", 0.4232, 0.6428, 0.9978], ["Si", "4e", 0.1724, 0.1187, 0.6359], ["Si", "4e", 0.2728, 0.1515, 0.102], ["Si", "4e", 0.4688, 0.2461, 0.2863], ["O", "4e", 0.0628, 0.5848, 0.8519], ["O", "4e", 0.101, 0.063, 0.114], ["O", "4e", 0.1317, 0.235, 0.5837], ["O", "4e", 0.2771, 0.7312, 0.6573], ["O", "4e", 0.2851, 0.0399, 0.5824], ["O", "4e", 0.3066, 0.1958, 0.3373], ["O", "4e", 0.3501, 0.143, 0.7371], ["O", "4e", 0.3932, 0.1306, 0.0276], ["O", "4e", 0.47, 0.17, 0.1997]], "relaxed_in": "r²SCAN", "starting_structure": "a measured one from the Crystallography Open Database"}, "ground_state": {"method": "r²SCAN", "program": "dft", "energy_above_hull_meV_per_atom": 5, "band_gap_eV": 4.53, "magnetic_order": "none"}, "notes_on_the_results": {"notes": ["The valence bands are as high at the zone-boundary point k = (0, 0.5, 0.5), to within 0.01 eV.", "Spin–orbit coupling doesn't change the gap in r²SCAN on this structure, and so is taken not to change HSE06's.", "The remaining notes are on the crystal's structure and ground state.", "The crystal lies 5 meV per atom above another structure of this formula, one built by analogy with a form of K₂CoO₃, in space group Cmce."]}, "run_times": {"this_property": ["HSE06 single point with band energies (72 atoms, 4 k-points, bands at 6 k-points): 39 s on 32 vCPUs (AMD EPYC).", "r²SCAN+SOC single point with band energies (72 atoms, 8 k-points, with a search for the band edges over many further k-points): 48 s on 16 vCPUs (AMD EPYC).", "Together these used 34 vCPU-minutes.", "Of these, the runs added for a study of the band edges with spin–orbit coupling (methods run: r²SCAN+SOC) used 13 vCPU-minutes.", "A calculation may also rest on runs that weren't added for it."]}}